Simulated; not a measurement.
{"formula": "NaPN2", "space_group": "I-42d", "property": "piezoelectric response", "method": {"name": "r²SCAN, from the Berry phases and stresses of strained cells, the Born charges and the vibrations at Γ, at 0 K", "program": "dft", "known_error": "In our tests of r²SCAN on three crystals like wurtzite, d₃₃ was 2 to 20% from the measured one, and a soft crystal's coefficients, or those whose electrons' and atoms' parts largely cancel, can be much further off."}, "notes": ["The coefficients are the independent ones of one domain, in Voigt's notation, with x along a and y in the plane of a and b. e is for a held strain, and d for a free crystal. Both change sign in the inverted crystal.", "The remaining notes are on the crystal's structure and ground state.", "The measured crystal that matches it was made under high pressure, and may be only metastable at normal pressure.", "The gap in r²SCAN is typically 20 to 30% too narrow, by our tests."], "structure": {"cell": {"a": 4.959, "c": 6.983}, "sites": [["Na", "4a", 0, 0, 0], ["P", "4b", 0, 0, 0.5], ["N", "8d", 0.3741, 0.25, 0.125]], "relaxed_in": "r²SCAN", "starting_structure": "a measured one from the Crystallography Open Database"}, "values": {"largest_longitudinal_e_C_per_m2": 0.91, "largest_longitudinal_d_pC_per_N": 5.5, "largest_shear_d_pC_per_N": 22.6, "size_of_hydrostatic_d_pC_per_N": 0.0, "largest_longitudinal_g_mV_m_per_N": 60.2, "largest_thickness_coupling_k2_percent": 3.4, "largest_shear_thickness_coupling_k2_percent": 10.7, "largest_clamped_film_e31f_C_per_m2": 1.61, "largest_harvesting_figure_GPa": 23.8, "e_C_per_m2": {"e14": 0.38, "e36": 1.61}, "d_pC_per_N": {"d14": 3.0, "d36": 22.6}, "elastic_constants_GPa": {"C11": 312, "C12": 42.7, "C13": 106, "C33": 175, "C44": 125, "C66": 71.5}}, "ground_state": {"method": "r²SCAN", "program": "dft", "energy_above_hull_meV_per_atom": 0, "magnetic_order": "none"}, "notes_on_the_results": {"notes": ["The longitudinal e is largest in size along (x, y, z) = (0.58, 0.58, 0.58), at +0.91 C/m². Of that, −0.41 comes from the electrons with the atoms held, and +1.32 from the atoms' shifts.", "A plate's most nearly longitudinal thickness vibration has a coupling k² of up to 3.4%, with the plate's normal along (x, y, z) = (0.58, 0.58, 0.57). Along it, the static permittivity with the cell held is 9.3, and the stiffness against stretching is 288 GPa. A shear thickness vibration's k² is up to 10.7%, with the normal along (x, y, z) = (0.79, 0.00, 0.61). Its motion is along (x, y, z) = (0.00, 1.00, 0.00), with an e of 0.96 C/m² in size and a stiffness at zero field of 91.6 GPa. The static permittivity along that normal is 9.5.", "In a film that its substrate holds in the plane, the transverse coefficient e₃₁,f, which is the charge on its faces for a stretch in the plane, is up to 1.61 C/m² in size, with the film's normal along c. With that normal, e₃₁,f is −1.61 C/m² for a stretch along (x, y, z) = (0.71, −0.71, 0.00), against +1.61 for one across that. Of the −1.61, +0.43 comes from the electrons with the atoms held, and −2.04 from the atoms' shifts, to which the vibration at 150 cm⁻¹ (72% Na, 16% N and 12% P, by kinetic energy) gives −1.11. The harvesting figure e₃₁,f²/ε is up to 23.8 GPa, with the normal along c, where the film's relative permittivity is 12.4.", "In size, the largest longitudinal d is 5.5 pC/N, along (x, y, z) = (0.58, 0.58, 0.58). The largest voltage coefficient g of a plate with electrodes on its faces, which is d over the free crystal's permittivity, both along its normal, is 60.2 mV m/N, along (x, y, z) = (0.62, 0.62, 0.48). The largest shear coefficient of any cut is 22.6 pC/N in size, with the field along c, and the shear in the plane normal to the field. The crystal isn't polar, so an equal pressure on all sides gives no polarisation."]}, "run_times": {"this_property": ["r²SCAN DFPT Γ-point phonons, permittivity and Born charges with their ground state (8 atoms, 5×5×5 k-mesh, further k-points of its own for the field's response): 13 s on 4 vCPUs (AMD EPYC 9R45).", "r²SCAN single point with Berry-phase polarisation, 5 runs (8 atoms, 5×5×5 k-mesh): 3 to 6 s each on 4 vCPUs, summing to 21 s.", "Together these used 2.3 vCPU-minutes."]}}